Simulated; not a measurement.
{"formula": "C15H8ClFO2", "space_group": "P-1", "property": "effective masses", "method": {"name": "r²SCAN+rVV10 without spin–orbit coupling or phonons, as the bare bands' conductivity masses, averaged over each edge's carriers at 300 K", "program": "The DFT code and BoltzTraP2 26.3.1"}, "notes": ["A carrier's mass is the harmonic mean over directions.", "The distance to the next band is the least at one k-point, among the states within 0.1 eV of the edge.", "A density-of-states mass gives the effective density of states at 300 K, and can lie under the conductivity mass where a band isn't parabolic.", "Values are capped at 50 mₑ. A heavier mass is only rough, and the interpolation's noise can make it far too light.", "Coordinates of k are in the reciprocal axes of the conventional cell.", "The remaining notes are on the crystal's structure and ground state.", "In a crystal of molecules, the gap in r²SCAN+rVV10 was typically 35 to 45% narrower than by G₀W₀ in our tests."], "values": {"electron_mass_mₑ": 4.8, "electron_masses_by_direction_mₑ": {"at 8° from [1−10]": 2.1, "at 11° from [110]": 8.3, "at 5° from the normal to the ab plane": 35}, "electron_density_of_states_mass_mₑ": 5.1, "effective_density_of_conduction_states_at_300_K_per_cm3": 2.9e+20, "conduction_bottom_at": "zone-boundary point k = (0, 0.5, 0.5)", "distance_to_the_next_conduction_band_eV": 0.33, "hole_mass_mₑ": 6.1, "hole_masses_by_direction_mₑ": {"at 19° from the normal to the ac plane": 3.5, "at 17° from a": 5.1, "normal to the ab plane": "over 50"}, "hole_density_of_states_mass_mₑ": 5.5, "effective_density_of_valence_states_at_300_K_per_cm3": 3.2e+20, "valence_top_at": "zone-boundary point k = (0.5, 0.5, 0.5)", "distance_to_the_next_valence_band_eV": 0.13}, "structure": {"cell": {"a": 7.066, "b": 7.314, "c": 11.457, "alpha": 78.86, "beta": 83.01, "gamma": 77.22}, "sites": [["C", "2i", 0.0204, 0.0435, 0.1978], ["C", "2i", 0.0633, 0.7324, 0.9871], ["C", "2i", 0.1178, 0.864, 0.8901], ["C", "2i", 0.1951, 0.6404, 0.0698], ["C", "2i", 0.2245, 0.1233, 0.6961], ["C", "2i", 0.2355, 0.4592, 0.5932], ["C", "2i", 0.2511, 0.2666, 0.5892], ["C", "2i", 0.2493, 0.5933, 0.4906], ["C", "2i", 0.2844, 0.2159, 0.4762], ["C", "2i", 0.2833, 0.5342, 0.3805], ["C", "2i", 0.3029, 0.3439, 0.3718], ["C", "2i", 0.3062, 0.9044, 0.8762], ["C", "2i", 0.3563, 0.0397, 0.7752], ["C", "2i", 0.3823, 0.68, 0.0566], ["C", "2i", 0.4379, 0.8098, 0.9613], ["H", "2i", 0.0823, 0.2963, 0.0043], ["H", "2i", 0.1529, 0.5375, 0.1444], ["H", "2i", 0.2333, 0.7414, 0.4971], ["H", "2i", 0.2932, 0.6401, 0.3009], ["H", "2i", 0.3288, 0.2931, 0.2874], ["H", "2i", 0.4169, 0.1603, 0.0504], ["H", "2i", 0.4861, 0.6065, 0.121], ["H", "2i", 0.5004, 0.0722, 0.7618], ["O", "2i", 0.0423, 0.0825, 0.7075], ["O", "2i", 0.1852, 0.067, 0.1964], ["Cl", "2i", 0.1966, 0.5362, 0.7298], ["F", "2i", 0.2992, 0.0317, 0.4698]], "relaxed_in": "r²SCAN+rVV10", "starting_structure": "a measured one from the Crystallography Open Database"}, "ground_state": {"method": "r²SCAN+rVV10", "program": "dft", "energy_above_hull_meV_per_atom": 265, "magnetic_order": "none"}, "notes_on_the_results": {"notes": ["Holes, whose edge lies at the zone-boundary point k = (0.5, 0.5, 0.5): 3.49 mₑ at 19° from the normal to the ac plane, 5.12 at 17° from a and 110 normal to the ab plane, with a harmonic mean of 6.11. Their density-of-states mass, with all bands and valleys, is 5.50 mₑ. At the edge's own wavevector, the next band lies 0.28 eV lower. Among the states within 0.1 eV of the edge, that vertical distance falls to about 0.13 eV.", "The remaining notes are on the crystal's structure and ground state.", "Its volume ends 7% smaller than in the measured structure from which it began. The calculation leaves out thermal and zero-point expansion."], "on_the_method": {"known_error": "We have no test on crystals of molecules or on bands as narrow as its electrons' and holes', whose masses depend strongly on the functional, and whose real carriers often hop as small polarons."}}, "run_times": {"this_property": ["r²SCAN+rVV10 single point with band energies, 5 runs (54 atoms, 18 k-points): from 11 s (bands at 39 k-points) to 87 s (bands at 320 k-points) on 16 vCPUs, summing to 3.1 min.", "BoltzTraP2, band interpolation and Boltzmann transport (54 atoms, 6 bands, 342 irreducible k-points): 5 s on 4 vCPUs (AMD EPYC).", "Together these used 51 vCPU-minutes."]}}